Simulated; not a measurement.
{"series": "The ions of Ti(OH2)X4, in the gas", "what_changes": "the ligand X", "about": "These values are gathered from the members' own records, and the series may have further members that aren't given here. A pair of members is compared in the methods that have both. The methods disagree on it if two put it in opposite orders, each by more than any stated margin, and it's otherwise too close to tell if one is within that margin. Signs are counted likewise. A percentage is null where the mean size is within the margin. Agreement between methods doesn't show that they're right.", "quantities": [{"quantity": "the vertical ionisation energy, in eV", "methods_and_checks": ["Single points in PySCF, in a triple-zeta basis with diffuse functions (quadruple zeta for CCSD(T)), on ωB97X-D3(BJ) structures, with a shared spin–orbit shift and, unless the value is vertical, zero-point energy. A member may never have been made. The check that follows covers only the members that are marked as within it. On 24 measured vertical ionisation energies of transition metals' compounds (d⁰ and d¹⁰ halides and oxides, metallocenes and two carbonyls), ωB97M-V is off by a mean of 0.22 eV (2.3%), which passes the limit of 5% that was set beforehand, as do its trends."], "members": [{"member": "TiF4(OH2) (X = F)", "ωB97M-V": 13.71, "PBE0-D3(BJ)": 13.26, "r²SCAN-D4": 12.69, "B2GP-PLYP-D3(BJ)": 13.99, "CCSD(T)": 14.02}, {"member": "TiCl4(OH2) (X = Cl)", "ωB97M-V": 11.12, "PBE0-D3(BJ)": 10.76, "r²SCAN-D4": 10.47, "B2GP-PLYP-D3(BJ)": 11.03, "CCSD(T)": 11.12}, {"member": "Ti(OMe)4(OH2) (X = OMe, methoxo)", "ωB97M-V": 9.55, "PBE0-D3(BJ)": 9.0, "r²SCAN-D4": 8.6, "B2GP-PLYP-D3(BJ)": 9.44}], "agreement": {"margin": 0.05, "all methods": {"on_each_member's_sign": {"agree": 3, "disagree": 0}, "on_each_pair's_order": {"agree": 3, "disagree": 0}}, "PBE0-D3(BJ) against ωB97M-V": {"on_each_member's_sign": {"agree": 3, "disagree": 0}, "on_each_pair's_order": {"agree": 3, "disagree": 0}, "mean_difference": -0.453, "mean_absolute_difference_as_percent_of_the_mean_size": 4.0, "mean_absolute_difference_in_changes_between_members_as_percent_of_their_mean_size": 4.6}, "r²SCAN-D4 against ωB97M-V": {"on_each_member's_sign": {"agree": 3, "disagree": 0}, "on_each_pair's_order": {"agree": 3, "disagree": 0}, "mean_difference": -0.873, "mean_absolute_difference_as_percent_of_the_mean_size": 7.6, "mean_absolute_difference_in_changes_between_members_as_percent_of_their_mean_size": 8.9}, "B2GP-PLYP-D3(BJ) against ωB97M-V": {"on_each_member's_sign": {"agree": 3, "disagree": 0}, "on_each_pair's_order": {"agree": 3, "disagree": 0}, "mean_difference": 0.0267, "mean_absolute_difference_as_percent_of_the_mean_size": 1.4, "mean_absolute_difference_in_changes_between_members_as_percent_of_their_mean_size": 9.4}, "CCSD(T) against ωB97M-V": {"on_each_member's_sign": {"agree": 2, "disagree": 0}, "on_each_pair's_order": {"agree": 1, "disagree": 0}, "mean_difference": 0.155, "mean_absolute_difference_as_percent_of_the_mean_size": 1.2, "mean_absolute_difference_in_changes_between_members_as_percent_of_their_mean_size": 12.0}}}, {"quantity": "the adiabatic ionisation energy, in eV", "methods_and_checks": ["Single points in PySCF, in a triple-zeta basis with diffuse functions (quadruple zeta for CCSD(T)), on ωB97X-D3(BJ) structures, with a shared spin–orbit shift and, unless the value is vertical, zero-point energy. A member may never have been made. Each ion has the lowest form that any start reached. Other isomers weren't searched for, and may lie lower. The check that follows covers only the members that are marked as within it. On 23 measured adiabatic ionisation energies of transition metals' compounds (small oxides, carbonyls, Cp compounds and three monofluorides), ωB97M-V is off by a mean of 0.22 eV (2.9%), which passes the limit of 5% that was set beforehand, as do its trends."], "members": [{"member": "TiF4(OH2) (X = F)", "note": "TiF4(OH2)⁺ has 1 stretched or broken Ti–O bond (4.21 Å). Without the long bond, its pieces are TiF4 (Hirshfeld charge +0.36) and OH2 (Hirshfeld charge +0.64). DFT tends to favour such a sharing of the charge falsely. So this value isn't comparable with an intact ion's.", "ωB97M-V": 11.81, "PBE0-D3(BJ)": 11.62, "r²SCAN-D4": 11.64, "B2GP-PLYP-D3(BJ)": 11.79, "CCSD(T)": 11.9}, {"member": "TiCl4(OH2) (X = Cl)", "ωB97M-V": 10.06, "PBE0-D3(BJ)": 9.89, "r²SCAN-D4": 9.87, "B2GP-PLYP-D3(BJ)": 10.02, "CCSD(T)": 10.11}, {"member": "Ti(OMe)4(OH2) (X = OMe, methoxo)", "ωB97M-V": 8.36, "PBE0-D3(BJ)": 8.2, "r²SCAN-D4": 8.11, "B2GP-PLYP-D3(BJ)": 8.36}], "agreement": {"margin": 0.05, "all methods": {"on_each_member's_sign": {"agree": 3, "disagree": 0}, "on_each_pair's_order": {"agree": 3, "disagree": 0}}, "PBE0-D3(BJ) against ωB97M-V": {"on_each_member's_sign": {"agree": 3, "disagree": 0}, "on_each_pair's_order": {"agree": 3, "disagree": 0}, "mean_difference": -0.173, "mean_absolute_difference_as_percent_of_the_mean_size": 1.7, "mean_absolute_difference_in_changes_between_members_as_percent_of_their_mean_size": 0.9}, "r²SCAN-D4 against ωB97M-V": {"on_each_member's_sign": {"agree": 3, "disagree": 0}, "on_each_pair's_order": {"agree": 3, "disagree": 0}, "mean_difference": -0.203, "mean_absolute_difference_as_percent_of_the_mean_size": 2.0, "mean_absolute_difference_in_changes_between_members_as_percent_of_their_mean_size": 2.3}, "B2GP-PLYP-D3(BJ) against ωB97M-V": {"on_each_member's_sign": {"agree": 3, "disagree": 0}, "on_each_pair's_order": {"agree": 3, "disagree": 0}, "mean_difference": -0.02, "mean_absolute_difference_as_percent_of_the_mean_size": 0.2, "mean_absolute_difference_in_changes_between_members_as_percent_of_their_mean_size": 1.2}, "CCSD(T) against ωB97M-V": {"on_each_member's_sign": {"agree": 2, "disagree": 0}, "on_each_pair's_order": {"agree": 1, "disagree": 0}, "mean_difference": 0.07, "mean_absolute_difference_as_percent_of_the_mean_size": 0.6, "mean_absolute_difference_in_changes_between_members_as_percent_of_their_mean_size": 2.3}}}, {"quantity": "the adiabatic electron affinity, in eV", "methods_and_checks": ["Single points in PySCF, in a triple-zeta basis with diffuse functions (quadruple zeta for CCSD(T)), on ωB97X-D3(BJ) structures, with a shared spin–orbit shift and, unless the value is vertical, zero-point energy. A member may never have been made. Each ion has the lowest form that any start reached. Other isomers weren't searched for, and may lie lower. The check that follows covers only the members that are marked as within it. On 36 measured adiabatic electron affinities of transition metals' compounds (mostly oxides and carbonyls, with only two halides), ωB97M-V is off by a mean of 0.20 eV (9.8%), which passes the limit of 12% that was set beforehand, as do its trends."], "members": [{"member": "TiF4(OH2) (X = F)", "note": "TiF4(OH2)⁻ has 1 stretched or broken Ti–O bond (3.73 Å). Without the long bond, its pieces are TiF4 (Hirshfeld charge -0.88) and OH2 (Hirshfeld charge -0.12). So this value isn't comparable with an intact ion's.", "ωB97M-V": 1.76, "PBE0-D3(BJ)": 1.62, "r²SCAN-D4": 1.17, "B2GP-PLYP-D3(BJ)": 1.64, "CCSD(T)": 1.62}, {"member": "TiCl4(OH2) (X = Cl)", "note": "In PBE0-D3(BJ) and B2GP-PLYP-D3(BJ) the second search's form of TiCl4(OH2)⁻ is lower than the one given, by up to 0.06 eV. ωB97M-V is 0.38 eV from CCSD(T) for this value, so the main value is unsure. Its own record has more doubts.", "ωB97M-V": 3.1, "PBE0-D3(BJ)": 2.83, "r²SCAN-D4": 2.44, "B2GP-PLYP-D3(BJ)": 2.64, "CCSD(T)": 2.73}, {"member": "Ti(OMe)4(OH2) (X = OMe, methoxo)", "note": "Ti(OMe)4(OH2)⁻ has 1 stretched or broken Ti–O bond (3.46 Å). Without the long bond, its pieces are C4H12O4Ti (Hirshfeld charge -0.87) and OH2 (Hirshfeld charge -0.12). So this value isn't comparable with an intact ion's.", "ωB97M-V": 0.68, "PBE0-D3(BJ)": 0.58, "r²SCAN-D4": 0.22, "B2GP-PLYP-D3(BJ)": 0.37}], "agreement": {"margin": 0.05, "all methods": {"on_each_member's_sign": {"agree": 3, "disagree": 0}, "on_each_pair's_order": {"agree": 3, "disagree": 0}}, "PBE0-D3(BJ) against ωB97M-V": {"on_each_member's_sign": {"agree": 3, "disagree": 0}, "on_each_pair's_order": {"agree": 3, "disagree": 0}, "mean_difference": -0.17, "mean_absolute_difference_as_percent_of_the_mean_size": 9.2, "mean_absolute_difference_in_changes_between_members_as_percent_of_their_mean_size": 7.0}, "r²SCAN-D4 against ωB97M-V": {"on_each_member's_sign": {"agree": 3, "disagree": 0}, "on_each_pair's_order": {"agree": 3, "disagree": 0}, "mean_difference": -0.57, "mean_absolute_difference_as_percent_of_the_mean_size": 30.9, "mean_absolute_difference_in_changes_between_members_as_percent_of_their_mean_size": 8.3}, "B2GP-PLYP-D3(BJ) against ωB97M-V": {"on_each_member's_sign": {"agree": 3, "disagree": 0}, "on_each_pair's_order": {"agree": 3, "disagree": 0}, "mean_difference": -0.297, "mean_absolute_difference_as_percent_of_the_mean_size": 16.1, "mean_absolute_difference_in_changes_between_members_as_percent_of_their_mean_size": 14.0}, "CCSD(T) against ωB97M-V": {"on_each_member's_sign": {"agree": 2, "disagree": 0}, "on_each_pair's_order": {"agree": 1, "disagree": 0}, "mean_difference": -0.255, "mean_absolute_difference_as_percent_of_the_mean_size": 10.5, "mean_absolute_difference_in_changes_between_members_as_percent_of_their_mean_size": 17.2}}}, {"quantity": "the peak of the total cross section for ionisation by electrons, in Å²", "methods_and_checks": ["The binary-encounter-Bethe (BEB) model, on PySCF's Hartree–Fock orbitals with its threshold moved to DFT's ionisation energy, or on G₀W₀'s levels from ωB97X-D3(BJ). Both have core potentials beyond Ne. On 1 measured peak cross section of a transition metal's compound, BEB on Hartree–Fock's levels is off by 0.30 Å² (2.0%), but that is too few to judge."], "members": [{"member": "TiF4(OH2) (X = F)", "BEB on Hartree–Fock's levels": 8.45, "BEB on G₀W₀'s levels": 10.3}, {"member": "TiCl4(OH2) (X = Cl)", "BEB on Hartree–Fock's levels": 17.2, "BEB on G₀W₀'s levels": 19.6}, {"member": "Ti(OMe)4(OH2) (X = OMe, methoxo)", "BEB on Hartree–Fock's levels": 22.3, "BEB on G₀W₀'s levels": 26.4}], "agreement": {"BEB on G₀W₀'s levels against BEB on Hartree–Fock's levels": {"on_each_member's_sign": {"agree": 3, "disagree": 0}, "on_each_pair's_order": {"agree": 3, "disagree": 0}, "mean_difference": 2.78, "mean_absolute_difference_as_percent_of_the_mean_size": 17.4, "mean_absolute_difference_in_changes_between_members_as_percent_of_their_mean_size": 16.2}}}, {"quantity": "the mean static electronic polarisability, in Å³", "methods_and_checks": ["ωB97M-V without its VV10 term, in PySCF, with all electrons in x2c-TZVPPall and diffuse functions. The polarisability is the electronic part alone, from the dipole in small static fields. The check that follows covers only the members that are marked as within it. On 16 measured polarisabilities (of hydrides, halides, three metallocenes and OsO4), ωB97M-V is off by a mean of 0.31 Å³ (3.6%), which passes the limit of 6% that was set beforehand, as do its trends."], "members": [{"member": "TiF4(OH2) (X = F)", "ωB97M-V": 6.26}, {"member": "TiCl4(OH2) (X = Cl)", "ωB97M-V": 15.5}, {"member": "Ti(OMe)4(OH2) (X = OMe, methoxo)", "ωB97M-V": 17.6}]}]}